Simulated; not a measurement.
{"formula": "Y8ZnP3Te4", "space_group": "R-3m", "property": "optical response and colour of a metal", "method": {"name": "r²SCAN+rVV10", "program": "dft", "known_error": "In our tests on 21 metals, its reflectance near 633 nm missed the measured one by 4 percentage points in the median, but by 19 to 28 in copper, TiN and AuAl₂, and in an earlier test by 38 in VN."}, "notes": ["The spectrum is that of independent particles, without local fields or spin–orbit coupling. The free electrons' damping isn't calculated, but taken as 0.1 eV. The transitions between bands are smeared by 0.1 eV, and their lifetimes, which would smooth peaks and dips, are left out.", "A reflectance is a flat surface's at normal incidence, and the colour is that of its mirror reflection in daylight. They and ε are means over polarisations. The film is free-standing and has that mean ε, and the sunlight is AM1.5G. The sphere is far smaller than the wavelength, and a value for a range is a mean over photon energy. The dip is the lowest clear local minimum from 390 to 750 nm, and its place is only rough.", "The lowest plasmon is taken as the first energy at which ε₁ rises through zero with an ε₂ under 2, or under 5 if that zero is sharp. The strongest peak of energy loss can lie far higher. Over 8 eV ε₁ often grazes zero, so the plasmon can be many eV wide, and another zero could have counted. Its energy hasn't been tested against measurement."], "values": {"unscreened_plasma_energy_of_free_electrons_eV": 2.38, "polarisation_of_plasmon_and_onset": "none, as they are those of the mean ε", "lowest_plasmon_eV": 15.97, "interband_onset_eV": null, "reflectance_percent": {"450 nm": 31, "550 nm": 26, "633 nm": 24, "650 nm": 24}, "permittivity_at_633_nm": {"ε1": 4.6, "ε2": 4.7}, "dip_in_reflectance": {"wavelength_nm": 630, "reflectance_percent": 23}, "interband_ε2": {"0.5 eV": 43, "0.75 eV": 30, "1 eV": 17, "1.25 eV": 9.6, "1.5 eV": 5.6, "2 eV": 4.7, "3 eV": 8.1, "5 eV": 9.5}, "colour_CIELAB": {"L*": 58, "a*": -2, "b*": -8, "C*": 8}, "sunlight_absorbed_by_an_opaque_piece_percent": 61, "daylight_through_a_10_nm_film_percent": 57, "width_of_hyperbolic_range_eV": 0.0, "absorption_of_a_small_sphere_in_water_um2_per_um3": {"400 to 700 nm": 13, "700 to 1350 nm": 14}, "mean_interband_ε2_from_800_to_2500_nm": 19}, "structure": {"cell": {"a": 8.295, "c": 20.955}, "sites": [["Y", "6c", 0, 0, 0.263], ["Y", "18h", 0.166, 0.834, 0.594], ["Zn", "3a", 0, 0, 0], ["P", "9e", 0.5, 0, 0], ["Te", "3b", 0, 0, 0.5], ["Te", "9d", 0.5, 0, 0.5]], "relaxed_in": "r²SCAN+rVV10", "starting_structure": "a calculated one from the Alexandria database"}, "ground_state": {"method": "r²SCAN+rVV10", "program": "dft", "energy_above_hull_meV_per_atom": 42, "magnetic_order": "none"}, "notes_on_the_results": {"notes": ["The mean ε₁ first rises through zero at 1.51 eV, but with an ε₂ of 5.7 that is too damped to count as a plasmon. The lowest zero that is sharp, or has little loss, is the plasmon at 15.97 eV.", "Up to 8 eV, the mean ε₂ of the transitions between bands has a local peak of 9.5 at 5.0 eV. It is already over 1 at 0.3 eV, the lowest energy that is looked at, so no onset is given. A clear window, in which it stays under 1 just above the plasmon, is looked for only where the plasmon lies under 5 eV.", "At 633 nm, depending on the polarisation, it reflects 22% across c and 27% along c, a contrast of 6 points by the unrounded values.", "Between 0.5 and 5 eV, a small sphere of it in water absorbs with its most prominent peak at 1.48 eV, where its cross-section for each volume is 20 μm² per μm³ and ε is −2.1 + 6.5i for the polarisation that absorbs most. By 5 eV that cross-section has risen further, to 40. The sphere's plasmon needs ε₁ near −3.5 and a small ε₂.", "From 5.82 eV to 6.20 eV, ε₁ is negative for one polarisation and positive for another, and that is the widest of several such stretches. But to count as hyperbolic it has to be larger in size than ε₂ in both, and no such range is 0.05 eV wide. Within that stretch it comes nearest at 6.03 eV, where ε is −0.73 + 8.1i across c and 0.77 + 8.5i along c."]}, "run_times": {"this_property": ["r²SCAN+rVV10 single point with independent-particle optics (16 atoms, 196 k-points, 245 bands, k·p interpolation between the k-points): 32 s on 16 vCPUs (AMD EPYC)."]}}